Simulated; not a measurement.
{"formula": "K3AuO", "space_group": "Pm-3m", "property": "Mössbauer parameters", "of": {"nucleus": "197Au"}, "method": {"name": "r²SCAN+rVV10", "program": "dft", "known_error": "In our tests on ten salts, and no alloy, its splittings missed the measured ones by 0.4 mm/s on average, and by as much where they were small."}, "notes": ["The parameters are for atoms at rest. They are calculated with harder PAW data than usual. Velocities are for the γ ray of 77.3 keV.", "The line was fitted to shifts from −1.47 to +2.45 mm/s, so one outside that range may be further off.", "The values leave out spin–orbit coupling."], "caution": "The crystal's structure or ground state is in some doubt; see the notes after the results.", "values": {"sites": {"Au": {"isomer_shift_mm_per_s": null, "quadrupole_splitting_mm_per_s": 0}}}, "structure": {"cell": {"a": 5.177}, "sites": [["K", "3c", 0, 0.5, 0.5], ["Au", "1a", 0, 0, 0], ["O", "1b", 0.5, 0.5, 0.5]], "relaxed_in": "r²SCAN+rVV10", "starting_structure": "a measured one from the Crystallography Open Database"}, "ground_state": {"method": "r²SCAN+rVV10", "program": "dft", "energy_above_hull_meV_per_atom": 31, "magnetic_order": "none"}, "notes_on_the_results": {"notes": ["At Au the isomer shift comes out as +7.81 mm/s.", "By Löwdin's projections, Au's d orbitals hold 9.96 electrons. These counts move charge from anions to cations, so they compare only between sites with like neighbours, and to about 0.03 electron.", "The isomer shift is against a source in Pt, from the density at the nucleus by a straight line that is fitted to the measured shifts of 12 sites. It misses those by nearly a fifth of their range, so the shift isn't given as a value.", "The remaining notes are on the crystal's structure and ground state.", "Learned potentials relaxed some other structures of this formula and put them higher, and DFT didn't calculate them, so one may still be lower.", "In our tests on compounds of Rh, Ir, Pd, Pt or Au with oxygen or a halogen, so narrow a gap in r²SCAN+rVV10 was typically 45 to 65% narrower than HSE06's, which may itself be too wide."]}, "run_times": {"this_property": ["r²SCAN+rVV10 single point with electric field gradients (5 atoms, 7×7×7 k-mesh, 800 eV cutoff): 14 s on 4 vCPUs (AMD EPYC).", "r²SCAN+rVV10 single point (5 atoms, 7×7×7 k-mesh): 7 s on 4 vCPUs (AMD EPYC).", "Together these used 84 vCPU-seconds."]}}